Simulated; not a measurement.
{"formula": "NaTc2Br8", "space_group": "P-1", "property": "band gap", "method": {"name": "HSE06, without phonons or spin–orbit coupling", "program": "dft", "known_error": "In our one test on a magnet of a 4d or 5d metal HSE06's gap was about 2 eV wider than the measured one, and in 44 magnetic insulators of 3d metals it missed by 0.7 eV on average."}, "notes": ["Whether the gap is direct is judged in the zone of the magnetic cell, which is twice as large as the crystal's primitive cell and folds its bands.", "The remaining notes are on the crystal's structure and ground state.", "r²SCAN+rVV10 can choose the wrong magnetic order, or give one to a crystal that really has none."], "structure": {"cell": {"a": 6.373, "b": 7.176, "c": 7.675, "alpha": 102.1, "beta": 91.91, "gamma": 114.96}, "sites": [["Na", "1a", 0, 0, 0], ["Tc", "2i", 0.2322, 0.4948, 0.6213], ["Br", "2i", 0.1951, 0.7417, 0.4364], ["Br", "2i", 0.2248, 0.7241, 0.9033], ["Br", "2i", 0.2954, 0.2557, 0.7874], ["Br", "2i", 0.314, 0.2819, 0.3361]], "relaxed_in": "r²SCAN+rVV10", "starting_structure": "a calculated one from the Alexandria database"}, "values": {"band_gap_eV": 1.17, "gap_type": "direct", "least_direct_gap_eV": 1.17}, "ground_state": {"method": "r²SCAN+rVV10", "program": "dft", "energy_above_hull_meV_per_atom": 41, "band_gap_eV": 0.59, "magnetic_order": "antiferromagnetic"}, "run_times": {"this_property": ["HSE06 single point with band energies (22 atoms, 18 k-points, bands at 7 k-points, spin-polarised): 60 s on 32 vCPUs (Intel Xeon)."]}}